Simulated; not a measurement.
{"formula": "Tl2PtTe3O12", "space_group": "R-3m", "property": "relaxed structure and formation energy", "method": {"name": "r²SCAN", "program": "our DFT code", "known_error": "On oxides and halides in our tests, it missed measured formation enthalpies by 0.07 eV per atom and volumes by 1% on average. Its competing phases and elements may have used any of our builds. Put on one zero, their energies agreed within 0.13 meV per atom in nine of ten, but about one magnetic run in fifty ended in another state."}, "notes": ["A learned potential took the relaxation's first steps, and DFT finished it. No distortion of lower symmetry was looked for, except any that an order of spins or orbitals brings, so the crystal may be unstable against one.", "The values with spin–orbit coupling rest on a further run, with no atom moved. All the others leave it out. In our tests on six compounds, our DFT code and VASP differed by 0.01 eV per atom on average in the coupling's effect on the formation energy.", "The hull is built from a list of measured and predicted phases of these elements, in the same method. Most of those were relaxed by a learned potential and then loosely by DFT, which in a few left the potential's cell as it was.", "In our tests the cohesive energies of 22 transition metals missed by 0.4 eV per atom on average, and a compound carries its elements' errors in proportion.", "Without spin–orbit coupling, which lowers free atoms of Tl, Pb, Bi and Po, the cohesive energy is too high.", "A label such as O1 counts that element's sites, in the structure's order.", "The formation energy is relative to hcp Tl, fcc Pt, trigonal Te and O₂ molecules.", "Our list of phases has no other structure of this formula, so none was compared.", "In our tests on compounds of Rh, Ir, Pd, Pt or Au with oxygen or a halogen, the gap in r²SCAN was typically 30 to 50% narrower than HSE06's, which may itself be too wide."], "structure": {"cell": {"a": 7.234, "c": 17.066}, "sites": [["Tl", "6c", 0, 0, 0.369], ["Pt", "3a", 0, 0, 0], ["Te", "9d", 0.5, 0, 0.5], ["O", "18h", 0.1302, 0.8698, 0.1887], ["O", "18h", 0.139, 0.861, 0.9425]], "relaxed_in": "r²SCAN", "before_relaxation": {"source": "a guess, made by putting other elements into another crystal's structure, and relaxing or resizing it with learned potentials", "space_group": "R-3m", "cell": {"a": 7.257, "c": 17.176}, "sites": [["Tl", "6c", 0, 0, 0.3679], ["Pt", "3a", 0, 0, 0], ["Te", "9d", 0.5, 0, 0.5], ["O", "18h", 0.1303, 0.8697, 0.1903], ["O", "18h", 0.138, 0.862, 0.9422]]}}, "values": {"formation_energy_eV_per_atom": -0.975, "energy_above_hull_meV_per_atom": 0, "cohesive_energy_eV_per_atom": 3.79, "band_gap_eV": 1.87, "gap_is_direct": false, "least_direct_gap_eV": 1.93, "density_g_per_cm3": 7.59, "volume_Å3_per_atom": 14.32, "magnetic_order": "none", "formation_energy_with_spin_orbit_eV_per_atom": -0.947, "band_gap_with_spin_orbit_eV": 1.85, "least_direct_gap_with_spin_orbit_eV": 1.9, "dimensions_of_bonding": 3, "is_polar": false, "nearest_neighbours_Å": {"Te–O": 1.89, "Pt–O": 2.0, "Tl–O": 2.91}, "neighbours": {"Tl": "6 O (3 at 2.91 and 3 at 3.15 Å) [3 more O at 3.48 Å]", "Pt": "6 O at 2.00 Å [PtO₆ octahedron, angles 82 to 98°]", "Te": "6 O (2 at 1.89 and 4 at 1.94 Å) [TeO₆ octahedron, angles 86 to 94°]", "O1": "2 Te at 1.94 Å (138° apart) and 1 Tl at 3.15 Å", "O2": "1 Te at 1.89 Å, 1 Pt at 2.00 Å (Te–O–Pt 130°) and 1 Tl at 2.91 Å"}, "lowest_mixture_of_other_formulas": [{"formula": "TlTe2O6", "space_group": "C2/m", "share_of_atoms": 0.5, "formation_energy_eV_per_atom": -1.019, "structure_is_by_analogy": true}, {"formula": "Tl2Pt2O7", "space_group": "Fd-3m", "share_of_atoms": 0.306, "formation_energy_eV_per_atom": -0.852, "structure_is_from": "the Materials Project"}, {"formula": "Te2O5", "space_group": "P2_1", "share_of_atoms": 0.194, "formation_energy_eV_per_atom": -1.001, "structure_is_from": "the Materials Project"}], "energy_above_that_mixture_meV_per_atom": -11}, "notes_on_the_results": {"notes": ["Through its 6 O, Tl shares corners with 3 Pt and 9 Te. Through its 6 O, Pt shares corners with 6 Tl and 6 Te. Through its 6 O, Te shares corners with 6 Tl, 2 Pt and 4 Te (Te–O–Te 138°).", "The relaxed crystal is itself among the listed phases, one built by analogy with a form of Tl₂TiTe₃O₁₂.", "No moments survive from a start with parallel spins.", "The band gap is indirect, from the zone-boundary point k = (0.5, 0, 0.5) to a point near k = (0.33, 0, 1.02). At their nearest, the two edges' k-points lie 0.26 Å⁻¹ apart. The least direct gap lies at the zone-boundary point k = (0.5, 0, 0.5). Here k is in the reciprocal axes of the conventional cell."]}, "run_times": {"relaxation_and_ground_state": ["The learned potential PET-MAD, first guess at the structure, which DFT may not use (18 atoms): 10 s on 4 vCPUs (AMD EPYC).", "Our DFT code, r²SCAN single point, 2 runs (18 atoms): 4 s (3×3×3 k-mesh) and 19 s (50 k-points, spin-polarised) on 4 vCPUs.", "Our DFT code, r²SCAN relaxation (18 atoms, 50 k-points, 7 steps): 19 s on 4 vCPUs (AMD EPYC).", "Our DFT code, r²SCAN relaxation (18 atoms, 175 k-points, 2 steps): 4 s on 16 vCPUs (AMD EPYC).", "Our DFT code, r²SCAN single point with band energies, 3 runs (18 atoms, 50 k-points): from 7 s (bands at 16 k-points) to 10 s (bands at 34 k-points) on 4 vCPUs (AMD EPYC), summing to 24 s.", "Our DFT code, r²SCAN+SOC single point with band energies (18 atoms, 3×3×3 k-mesh, bands at 9 k-points): 7 s on 16 vCPUs (AMD EPYC).", "Together these used 8.0 vCPU-minutes."]}}